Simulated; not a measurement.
{"formula": "TiNiP2", "space_group": "P4/nmm", "property": "optical response and colour of a metal", "method": {"name": "r²SCAN", "program": "dft", "known_error": "In our tests on 21 metals, its reflectance near 633 nm missed the measured one by 4 percentage points in the median, but by 19 to 28 in copper, TiN and AuAl₂, and in an earlier test by 38 in VN."}, "notes": ["The spectrum is that of independent particles, without local fields or spin–orbit coupling. The free electrons' damping isn't calculated, but taken as 0.1 eV. The transitions between bands are smeared by 0.1 eV, and their lifetimes, which would smooth peaks and dips, are left out.", "A reflectance is a flat surface's at normal incidence, and the colour is that of its mirror reflection in daylight. They and ε are means over polarisations. The film is free-standing and has that mean ε, and the sunlight is AM1.5G. The sphere is far smaller than the wavelength, and a value for a range is a mean over photon energy.", "The lowest plasmon is taken as the first energy at which ε₁ rises through zero with an ε₂ under 2, or under 5 if that zero is sharp. The strongest peak of energy loss can lie far higher. Over 8 eV ε₁ often grazes zero, so the plasmon can be many eV wide, and another zero could have counted. Its energy hasn't been tested against measurement."], "values": {"unscreened_plasma_energy_of_free_electrons_eV": 3.33, "least_unscreened_plasma_energy_over_polarisations_eV": 2.2, "polarisation_of_plasmon_and_onset": "across c", "lowest_plasmon_eV": 20.47, "interband_onset_eV": null, "reflectance_percent": {"450 nm": 58, "550 nm": 59, "633 nm": 59, "650 nm": 59}, "permittivity_at_633_nm": {"ε1": 0.65, "ε2": 28}, "interband_ε2": {"0.5 eV": 62, "0.75 eV": 42, "1 eV": 39, "1.25 eV": 40, "1.5 eV": 37, "2 eV": 28, "3 eV": 15, "5 eV": 9.7}, "colour_CIELAB": {"L*": 81, "a*": 0, "b*": 1, "C*": 1}, "sunlight_absorbed_by_an_opaque_piece_percent": 40, "daylight_through_a_10_nm_film_percent": 16, "width_of_hyperbolic_range_eV": 0.0, "absorption_of_a_small_sphere_in_water_um2_per_um3": {"400 to 700 nm": 13, "700 to 1350 nm": 3.6}, "mean_interband_ε2_from_800_to_2500_nm": 42}, "structure": {"origin_choice": 2, "cell": {"a": 3.49, "c": 8.527}, "sites": [["Ti", "2c", 0.25, 0.25, 0.2782], ["Ni", "2a", 0.75, 0.25, 0], ["P", "2b", 0.75, 0.25, 0.5], ["P", "2c", 0.25, 0.25, 0.8351]], "relaxed_in": "r²SCAN", "starting_structure": "a calculated one from the Alexandria database"}, "ground_state": {"method": "r²SCAN", "program": "dft", "energy_above_hull_meV_per_atom": 74, "magnetic_order": "none"}, "notes_on_the_results": {"notes": ["The free electrons' plasma energy is 3.33 eV (3.8 across c and 2.2 along c). The plasmon is given for light polarised across c, where the crystal conducts best. That polarisation's ε₁ first rises through zero at 0.80 eV, but with an ε₂ of 43 that is too damped to count as a plasmon. The lowest zero that is sharp, or has little loss, is the plasmon at 20.47 eV.", "For light polarised across c, the ε₂ of the transitions between bands is already over 1 at 0.3 eV, the lowest energy that is looked at, so no onset is given. A clear window, in which it stays under 1 just above the plasmon, is looked for only where the plasmon lies under 5 eV.", "At 633 nm, by axis, ε is 1.1 + 30i across c and −0.30 + 26i along c.", "The absorption of a small sphere of it in water has no strong, clear peak between 0.5 and 5 eV, but rises to 54 μm² per μm³ by 5 eV. The sphere's plasmon needs ε₁ near −3.5 and a small ε₂.", "From 3.07 eV to 4.25 eV, ε₁ is negative for one polarisation and positive for another, and that is the widest of several such stretches. But to count as hyperbolic it has to be larger in size than ε₂ in both, and no such range is 0.05 eV wide. Within that stretch it comes nearest at 3.34 eV, where ε is −3.9 + 13i across c and 3.0 + 9.8i along c.", "The remaining notes are on the crystal's structure and ground state.", "Another structure of this formula, one from Alexandria in space group Pnma, lies 14 meV per atom below the crystal."]}, "run_times": {"this_property": ["r²SCAN single point with independent-particle optics (8 atoms, 588 k-points, 147-point k-mesh for the optics, 95 bands, k·p interpolation between the k-points): 87 s on 4 vCPUs (Intel Xeon)."]}}